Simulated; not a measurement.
{"step": "CH3C(O)2CHC(O)O* + O* → CH3C(O)2CC(O)O* + OH*", "face": "Rh(100)", "about": "Part of a network of reactions for the thermal atomic layer deposition of Rh on itself. The slab was cut from the crystal at rev-vdW-DF2's lattice (a = 3.811 Å), and is 7.6 Å thick, with its lowest 60% of atoms held. In rev-vdW-DF2 its surface energy is 14% above that of the lowest face that was tried, (111). In rev-vdW-DF2's tests of this slab with Cl, CO and an adatom, a finer k-mesh than the energies' moved an energy of adsorption by up to 0.01 eV (0.6%), a wider cell (where the site was the same) by 0.007 eV (0.4%), and more held layers by 0.02 eV (1.1%), where the percentages are of those energies' mean size.", "method": "Plane-wave PAW DFT in our DFT code. rev-vdW-DF2 made the structures and vibrations, from starts that learned potentials proposed, and r²SCAN+rVV10, optB88-vdW and RPBE are single points on those structures. optB88-vdW is close kin to rev-vdW-DF2, so their agreement shows little, and RPBE has no dispersion, so it binds large fragments too weakly. A star marks what is adsorbed. Each fragment is alone in its cell on a clean face, where a film that grows is crowded and rough. Energies are electronic, with no zero-point energy unless they say so. The slab is Rh80, with its lowest 48 atoms held, in a cell of 1.16 nm² by 25 Å, with a dipole correction. Its k-mesh is 2×2 shifted for structures and 3×3 for energies, which are extrapolated from a Gaussian smearing of 0.2 eV. Each energy had a search for lower electronic states. rev-vdW-DF2's also tested for a magnet, and the other methods have spin only where it found one. Wavenumbers are with the slab held still, so by the reduced mass the stretch of a bond to one of its atoms is too low, by up to about half where that atom is much the lighter. Reactants and products are each at their lowest found, and apart, from runs that aren't among those timed here. Atoms count as bonded within 1.22 times the sum of their covalent radii plus 0.1 Å, and hollows of different stacking aren't told apart.", "search": "The learned potential PET-MAD began 18 scans and 40 guesses with the bonds half made, and refined the lowest, which it also tried at 24 other places. Another learned potential climbed from 32 copies of the lowest tops. DFT tried 4 of the lowest paths, and a lower one may exist. Moves between sites and conformers are taken to be faster than the step. One calculator jumped between all these structures, which is the likely cause of any warning on its trajectory's energy.", "known_errors": ["Against 15 barriers of small molecules on Ru, Rh, Ir and NiAl, derived from measurements (three are those of functionals that match molecular beams, one of them RPBE), the mean absolute error was 0.41 eV (46% of the mean size) in rev-vdW-DF2, 0.50 (55%) in r²SCAN+rVV10, 0.35 (39%) in optB88-vdW and 0.16 (18%) in RPBE. On average rev-vdW-DF2 put the 7 from the gas 0.56 eV (77%) too low, the 5 splittings on the surface 0.29 eV (31%) too low and the 3 recombinations 0.28 eV (22%) too high. In rev-vdW-DF2, 29 differences between them of over 0.2 eV (0.87 on average) were 58% off, and 86% had the right sign. So rev-vdW-DF2 missed our pass mark (0.2 eV and 25%, with differences under 50% off and 85% right in sign). RPBE met it. Trends between faces are barely tested. No measured case had a halogen, a precursor or a large ligand, or was on Mo or a silicide.", "A random 162 steps were searched again on PET-MAD alone, about three times as hard and from another seed. In rev-vdW-DF2 its top was over 0.1 eV lower (about 14% of a typical barrier) in 24, and that much higher in 11. Only 10 of the lower ones were converged saddles that lead to the products, and those were at most 0.5 eV lower.", "As a test of the program alone, VASP made r²SCAN+rVV10 single points on the same structures for 1099 steps of smaller fragments without spin. Its barriers differed from our DFT code's by a mean 0.004 eV (0.6% of their mean size), and by at most 0.03."], "outcome": "The top is a saddle that was converged on DFT's forces, with a negative curvature along its mode. DFT relaxations from its two sides gave the structures before and after it. Those could stop at 0.05 eV/Å, so either may be a shelf and no true minimum.", "top_above_the_reactants_eV": {"rev-vdW-DF2": 1.7, "r²SCAN+rVV10": 1.86, "optB88-vdW": 1.74, "RPBE": 1.68, "range": "0.18 eV, 10% of their mean size (0.16 eV without RPBE)"}, "reaction_energy_eV": {"rev-vdW-DF2": 0.09, "r²SCAN+rVV10": 0.12, "optB88-vdW": 0.12, "RPBE": -0.08, "range": "0.20 eV, 195% of their mean size (0.03 eV without RPBE)", "signs": "differ, but only by RPBE's"}, "rates": {"about": "By transition-state theory, at kT/h over the highest in free energy of the top and the two sides, with no tunnelling, diffusion or count of equivalent paths. Where two fragments meet, a constant is per site, and is to be multiplied by both coverages. The adsorbate's atoms vibrate harmonically on a rigid slab, with imaginary modes and those under 50 cm⁻¹ raised to that, which understates the entropy of what is loosely bound.", "°C": [200, 300, 400], "forward": {"rev-vdW-DF2_zero_point_change_to_the_top_eV": -0.16, "rev-vdW-DF2_prefactor_over_the_top_at_300_°C_per_s": "4.9e+12", "log10_rate_constant_per_s": {"rev-vdW-DF2": [-3.7, -0.8, 1.2], "r²SCAN+rVV10": [-5.5, -2.3, 0.0], "optB88-vdW": [-4.2, -1.2, 0.9], "RPBE": [-3.6, -0.7, 1.3], "range": [1.9, 1.6, 1.3], "range_without_RPBE": [1.8, 1.5, 1.2]}}, "backward": {"rev-vdW-DF2_zero_point_change_to_the_top_eV": -0.18, "rev-vdW-DF2_prefactor_over_the_top_at_300_°C_per_s": "1.9e+12", "log10_rate_constant_per_s": {"rev-vdW-DF2": [-2.9, -0.3, 1.6], "r²SCAN+rVV10": [-4.4, -1.5, 0.6], "optB88-vdW": [-3.1, -0.4, 1.5], "RPBE": [-4.6, -1.6, 0.4], "range": [1.7, 1.3, 1.2], "range_without_RPBE": [1.5, 1.2, 1.0]}}}, "in_rev-vdW-DF2": {"apart": {"CH3C(O)2CHC(O)O*": "O to 1 Rh (×2); O to 2 Rh (×2); C to 1 Rh", "O*": "O to 4 Rh", "CH3C(O)2CC(O)O*": "O to 2 Rh (×3); C to 2 Rh", "OH*": "O to 2 Rh"}, "along_the_path": {"before": {"eV_against_the_top_on_the_structures_mesh": -1.28, "parting_C8–H9_Å": 1.1, "forming_H9–O13_Å": 3.18, "bonded": "O to 1 Rh (×2); O to 2 Rh (×2); C to 1 Rh (×2); O to 3 Rh"}, "top": {"eV_against_the_top_on_the_structures_mesh": 0.0, "parting_C8–H9_Å": 1.5, "forming_H9–O13_Å": 1.16, "bonded": "O to 1 Rh (×2); O to 2 Rh (×3); C to 1 Rh (×2)"}, "after": {"eV_against_the_top_on_the_structures_mesh": -0.25, "parting_C8–H9_Å": 2.75, "forming_H9–O13_Å": 0.98, "bonded": "O to 1 Rh (×2); O to 2 Rh (×3); C to 1 Rh (×2)"}}, "at_the_top": {"bonds_to_the_slab_Å": {"O6–Rh(s)": [1.96], "O7–Rh(s)": [2.05, 2.15], "C8–Rh(s)": [1.96], "C10–Rh(s)": [2.4], "O11–Rh(s)": [2.12], "O12–Rh(s)": [2.13, 2.22], "O13–Rh(s)": [1.97, 2.04]}, "own_bonds_Å": {"C1–C5": 1.52, "C5–O6": 1.38, "C5–O7": 1.5, "C5–C8": 1.54, "C8–C10": 1.48, "C10–O11": 1.28, "C10–O12": 1.36, "H9–O13": 1.16}, "bader_charge_e": -2.12, "bader_charges_e": {"C1": 0.04, "C5": 0.93, "O6": -0.92, "O7": -0.86, "C8": -0.26, "C10": 1.27, "O11": -1.03, "O12": -0.97, "O13": -0.84}, "work_function_eV": {"clean": 5.37, "with_it": 5.42}, "d_band_centre_of_the_bonded_atoms_when_clean_eV": -1.69, "largest_move_of_a_slab_atom_Å": 0.17, "wavenumbers_cm-1": "1203i 118 154 183 188 204 223 247 271 291 320 337 371 397 409 487 497 537 568 600 625 669 696 824 874 894 1020 1036 1074 1095 1135 1313 1340 1351 1419 1423 2956 3038 3042", "structure_Å": "C1 0.00 0.00 3.80; H2 -0.08 -0.95 4.35; H3 0.94 0.50 4.07; H4 -0.85 0.65 4.06; C5 0.00 -0.28 2.31; O6 1.10 -1.05 1.97; O7 0.11 1.05 1.62; C8 -1.32 -0.92 1.81; H9 -2.55 -0.07 1.84; C10 -1.81 -2.31 1.86; O11 -1.09 -3.35 2.11; O12 -3.14 -2.50 1.65; O13 -3.62 0.27 1.55; Rh(s) 1.56 -1.26 0.07; Rh(s) -1.11 1.52 0.04; Rh(s) 1.58 1.48 0.11; Rh(s) -1.15 -1.16 -0.13; Rh(s) -1.03 -3.95 0.08; Rh(s) -3.81 -3.93 0.08; Rh(s) -3.90 -1.19 0.15; Rh(s) -3.80 1.57 0.09"}}, "run_times": ["a search for a fragment's poses with the learned potential PET-MAD (92 atoms): 1,201 s on 16 vCPUs (Intel Xeon).", "a search for a step's saddles with the learned potential PET-MAD (93 atoms): 1,584 s on 16 vCPUs (Intel Xeon).", "rev-vdW-DF2 search for a saddle and its ends in our DFT code, with the learned potential PET-MAD choosing the steps, 2 runs (93 atoms): 635 to 1,955 s each on 16 vCPUs (AMD EPYC, Intel Xeon).", "rev-vdW-DF2 relaxation of a slab in our DFT code (80 atoms): 67 s on 16 vCPUs (Intel Xeon).", "rev-vdW-DF2 single point on a slab in our DFT code, with a search for lower electronic states, 3 runs (80 to 93 atoms): 36 to 509 s each on 16 vCPUs (AMD EPYC).", "r²SCAN+rVV10 single point on a slab in our DFT code, with a search for lower electronic states, 2 runs (80 to 93 atoms): 157 to 260 s each on 16 vCPUs (AMD EPYC).", "optB88-vdW single point on a slab in our DFT code, with a search for lower electronic states, 2 runs (80 to 93 atoms): 129 to 160 s each on 16 vCPUs (Intel Xeon).", "RPBE single point on a slab in our DFT code, with a search for lower electronic states, 2 runs (80 to 93 atoms): 148 to 153 s each on 16 vCPUs (Intel Xeon).", "searches for saddles and their ends with a learned potential, and not DFT (93 atoms): 16 s on one shared H100.", "rev-vdW-DF2 force constants of an adsorbate by finite differences in our DFT code, 3 runs (93 atoms): 1,071 to 1,230 s each on 16 vCPUs (AMD EPYC, Intel Xeon)."]}